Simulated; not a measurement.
{"formula": "LiFe4(PO4)4", "space_group": "C2", "property": "relaxed structure and formation energy", "method": {"name": "r²SCAN+U (U = 2.5 eV on Fe)", "program": "dft", "known_error": "On oxides and halides with a U in our tests, it missed measured formation enthalpies by 0.03 eV per atom and volumes by 1% on average. Its competing phases and elements may have used any of our builds. Put on one zero, their energies agreed within 0.13 meV per atom in nine of ten, but about one magnetic run in fifty ended in another state."}, "notes": ["A learned potential took the relaxation's first steps, and DFT finished it. No distortion of lower symmetry was looked for, except any that an order of spins or orbitals brings, so the crystal may be unstable against one.", "The hull is built from a list of measured and predicted phases of these elements, in the same method. Most of those were relaxed by a learned potential and then loosely by DFT, which in a few left the potential's cell as it was.", "The energies of the metals with a U, and of O₂, F₂ and Cl₂, each have a shift that is fitted to measured formation enthalpies.", "A label such as Fe1 counts that element's sites, in the structure's order.", "The formation energy is relative to bcc Li, Fe's fitted energy, black P (measured enthalpies usually start from red P or else from white P, which lies higher) and O₂'s fitted energy.", "In our tests on oxides, the gap in r²SCAN with a U missed measured ones by 0.5 eV on average, and was about as often too wide as too narrow.", "r²SCAN+U can choose the wrong magnetic order, or give one to a crystal that really has none.", "With a U, an order of the d orbitals can distort a crystal far more than it really does."], "caution": "Some of these results are doubtful; see the notes after them.", "values": {"formation_energy_eV_per_atom": -2.234, "energy_above_hull_meV_per_atom": 16, "band_gap_eV": 0.59, "density_g_per_cm3": 3.81, "volume_Å3_per_atom": 10.64, "magnetic_order": "ferrimagnetic", "kind_of_order_is_decided_in_this_method": false, "net_moment_μB_per_formula_unit": 1.0, "dimensions_of_bonding": 3, "is_polar": true, "nearest_neighbours_Å": {"P–O": 1.49, "Fe–O": 1.9, "Li–O": 1.91}, "neighbours": {"Li": "6 O (4 at 1.91 to 2.11 and 2 at 2.56 to 2.62 Å) [2 more O at 2.89 to 2.96 Å]", "Fe1, Fe2 and Fe3": "6 O at 1.90 to 2.21 Å [FeO₆ octahedron, uneven bonds, angles 80 to 99°]", "Fe4": "6 O at 1.97 to 2.23 Å [FeO₆ octahedron, uneven bonds, angles 76 to 100°]", "P1, P2, P3, P4 and P5": "4 O at 1.49 to 1.59 Å", "O1 and O2": "1 P at 1.57 to 1.59 Å, 1 Li at 2.05 to 2.11 Å and 2 Fe at 2.15 to 2.21 Å", "O3 and O4": "1 P at 1.55 to 1.56 Å, 2 Fe at 2.06 to 2.23 Å and 1 Li at 2.56 to 2.62 Å", "O5, O6, O7, O8, O11 and O12": "1 P at 1.49 to 1.53 Å and 1 Fe at 1.90 to 1.97 Å (P–O–Fe 132 to 137°)", "O9 and O10": "1 P at 1.52 to 1.53 Å, 1 Li at 1.91 to 1.95 Å and 1 Fe at 1.99 to 2.02 Å", "O13, O14, O15 and O16": "1 P at 1.54 to 1.58 Å and 2 Fe at 2.04 to 2.14 Å"}, "shortest_distances_of_other_pairs_Å": {"Li–P": 2.65, "Fe–Fe": 2.97, "Li–Fe": 3.01}, "lowest_mixture_of_other_formulas": [{"formula": "Fe7(PO4)6", "space_group": "P-1", "share_of_atoms": 0.493, "formation_energy_eV_per_atom": -2.199, "structure_is_from": "the Materials Project"}, {"formula": "Li3Fe2(PO4)3", "space_group": "P2_1/c", "share_of_atoms": 0.267, "formation_energy_eV_per_atom": -2.391, "structure_is_from": "the Materials Project"}, {"formula": "FePO4", "space_group": "P-1", "share_of_atoms": 0.24, "formation_energy_eV_per_atom": -2.197, "structure_is_from": "the Materials Project"}], "energy_above_that_mixture_meV_per_atom": 16}, "structure": {"cell": {"a": 13.701, "b": 7.939, "c": 10.618, "beta": 112.82}, "sites": [["Li", "4c", 0.0008, 0, 0.2548], ["Fe", "4c", 0.1235, 0.676, 0.8111], ["Fe", "4c", 0.1275, 0.1813, 0.0648], ["Fe", "4c", 0.1322, 0.1819, 0.5648], ["Fe", "4c", 0.1323, 0.6765, 0.316], ["P", "2a", 0, 0.8326, 0], ["P", "2b", 0, 0.8342, 0.5], ["P", "4c", 0.0032, 0.334, 0.2522], ["P", "4c", 0.2475, 0.0292, 0.8763], ["P", "4c", 0.2476, 0.0319, 0.3714], ["O", "4c", 0.0003, 0.2103, 0.6336], ["O", "4c", 0.0005, 0.2102, 0.8678], ["O", "4c", 0.004, 0.7223, 0.8815], ["O", "4c", 0.0043, 0.7241, 0.6235], ["O", "4c", 0.0965, 0.4402, 0.7989], ["O", "4c", 0.0991, 0.9433, 0.5465], ["O", "4c", 0.0985, 0.9439, 0.0513], ["O", "4c", 0.1043, 0.4317, 0.301], ["O", "4c", 0.1459, 0.9238, 0.8268], ["O", "4c", 0.1455, 0.9304, 0.3185], ["O", "4c", 0.1542, 0.4193, 0.0754], ["O", "4c", 0.1541, 0.4225, 0.5787], ["O", "4c", 0.2445, 0.1452, 0.758], ["O", "4c", 0.2459, 0.149, 0.4874], ["O", "4c", 0.2489, 0.6462, 0.7483], ["O", "4c", 0.2498, 0.1426, 0.9982]], "relaxed_in": "r²SCAN+U (U = 2.5 eV on Fe)", "before_relaxation": {"source": "a calculated one from the Alexandria database", "space_group": "Imm2", "cell": {"a": 5.347, "b": 12.757, "c": 8.039}, "sites": [["Li", "2a", 0, 0, 0], ["Fe", "4d", 0, 0.1305, 0.3249], ["Fe", "4d", 0, 0.3777, 0.3224], ["P", "2a", 0, 0, 0.6646], ["P", "2b", 0, 0.5, 0.6714], ["P", "4d", 0, 0.2527, 0.9738], ["O", "4c", 0.2292, 0, 0.7892], ["O", "4c", 0.2536, 0, 0.2814], ["O", "4d", 0, 0.0993, 0.56], ["O", "4d", 0, 0.1496, 0.0767], ["O", "4d", 0, 0.3496, 0.0826], ["O", "4d", 0, 0.4009, 0.5652], ["O", "8e", 0.2393, 0.2524, 0.8591]]}}, "notes_on_the_results": {"notes": ["The crystal's relaxation began in space group Imm2 with 25 atoms in the primitive cell, and didn't keep that symmetry.", "Through its 6 O, Li shares faces with 2 Fe, an edge with 1 P, and corners with 4 Fe and 4 P. Through their 6 O, Fe1 and Fe4 each share a face with 1 Li, edges with 2 Fe, and corners with 6 P. Through their 6 O, Fe2 and Fe3 each share edges with 2 Fe, and corners with 2 Li and 6 P. Through their 4 O, P1 and P2 each share corners with 2 Li and 6 Fe. Through its 4 O, P3 shares an edge with 1 Li, and corners with 6 Fe. Through their 4 O, P4 and P5 each share corners with 1 Li and 6 Fe.", "The FePO₄ in the mixture lies 17 meV per atom below a measured form, which is in space group P3_121 (COD 1518115).", "Another structure of this formula, one from the Materials Project in space group Imm2, lies 1 meV per atom above the crystal, which counts as a tie, and has nearly the same volume.", "The magnetic order is undecided, since the order that was lowest in rougher runs has no final run on this structure.", "The pattern of the opposed spins is in doubt, since the order that was lowest in rougher runs seems to lack a change of structure by which the ground state gained.", "Against the structure on which the magnetic orders were first compared, the lowest one's relaxation shifts atoms by up to 0.12 Å.", "Occupations of the d shells' natural orbitals, out of 1 for each spin, with U = 2.5 eV on Fe: Fe1, majority 1.00 × 3, 0.99 × 2 and minority 0.24, 0.21, 0.11, 0.09, 0.05; Fe4, majority 1.00 × 3, 0.99 × 2 and minority 0.85, 0.13, 0.08, 0.04 × 2; Fe2, majority 1.00 × 3, 0.99 × 2 and minority 0.25, 0.20, 0.13, 0.09, 0.05; Fe3, majority 1.00 × 3, 0.99 × 2 and minority 0.26, 0.17 × 2, 0.10, 0.08.", "The electrons with a U may settle in several states, and this is the lowest that a search found in this cell. The orbitals with a U have less symmetry than the starting structure, and the atoms were free to follow.", "Whether the band gap is direct is left open, since the calculated cell is nearly 4 copies of a smaller one, whose bands it folds together."]}, "run_times": {"relaxation_and_ground_state": ["The learned potential PET-OMat, first guess at the structure, which DFT may not use (25 atoms): 8 s on 4 vCPUs (AMD EPYC).", "r²SCAN+U single point, 4 runs (25 atoms): from 31 s (72 k-points, light settings) to 51 s (45 k-points, spin-polarised) on 4 vCPUs (Intel Xeon), summing to 3.0 min.", "r²SCAN+U single point, 31 runs (spin-polarised): from 9 s (25 atoms, 72 k-points, light settings) to 3.7 min (50 atoms, 72 k-points) on 16 vCPUs, summing to 30 min.", "r²SCAN+U search for the lowest filling of the orbitals (25 atoms, 12 k-points, spin-polarised, light settings): 2.8 min on 4 vCPUs (Intel Xeon).", "r²SCAN+U search for the lowest filling of the orbitals (50 atoms, 9 k-points, spin-polarised, light settings): 25 s on 16 vCPUs (AMD EPYC).", "r²SCAN+U relaxation, 8 runs (spin-polarised): from 46 s (25 atoms, 72 k-points, 7 steps) to 10 min (50 atoms, 72 k-points, 17 steps) on 16 vCPUs, summing to 34 min.", "r²SCAN+U single point with band energies, 2 runs (50 atoms, 72 k-points, spin-polarised): 1.7 min (bands at 21 k-points) and 4.2 min (bands at 91 k-points) on 16 vCPUs (Intel Xeon).", "Together these used 19 vCPU-hours."]}}